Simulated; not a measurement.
{"formula": "BaCa2Au9", "space_group": "R-3m", "property": "orbital make-up of the electronic states", "method": {"name": "r²SCAN, with Löwdin's projections of the states", "program": "our DFT code", "known_error": "In our tests on 61 crystals, our DFT code and VASP agreed within 0.05 eV on a centre and 1 point on a share nine times in ten, but another choice of orbitals often changes a share by 10 to 60% of itself, and typically moves a centre by 0.1 eV, or by 0.3 for an early metal's d and 0.7 for a metal's p."}, "notes": ["Our DFT code projects the states on free atoms' orbitals, made orthogonal by Löwdin's method, and our own script averages over energy, so counts and shares are approximate.", "A shell's centre is the mean energy of the middle 80% of its filled states, over all its element's atoms, and its marks are the means around their 10% and 90% points. Its count includes its share of the bonds, so a formally empty shell has one too.", "Energies are from the Fermi level, and states are counted down to −12 eV, or −17 for Ba 5p. A shell may have gaps between its marks, so its centre is a mean and needn't be a level. Weight in a distant band can pull a mark far out, and the centre too.", "Densities of states are of both spins, and are converged to about 5%, except beside narrow peaks and in dips. Those at the Fermi level are averaged over about 0.1 eV, so beside a steep edge they take in its tail.", "The empty d shells of Ba and Ca are projected on for the shares, and not for the counts.", "The d shells of Ba and Ca are wide enough to take in part of the neighbours' states, so their weight at the Fermi level can be too high.", "These states are calculated without spin–orbit coupling, which would split Au 5d and Ba 5p."], "caution": "Some of these results are doubtful; see the notes after them.", "structure": {"cell": {"a": 5.707, "c": 27.666}, "sites": [["Ba", "3a", 0, 0, 0], ["Ca", "6c", 0, 0, 0.1443], ["Au", "3b", 0, 0, 0.5], ["Au", "6c", 0, 0, 0.3329], ["Au", "18h", 0.1646, 0.8354, 0.2471]], "relaxed_in": "r²SCAN", "starting_structure": "a calculated one from the Alexandria database"}, "values": {"filled_shells": {"Ba 5p": {"electrons_per_atom": 6.0, "centre_eV": -13.88, "lower_mark_eV": -13.9, "upper_mark_eV": -13.3}, "Au 5d": {"electrons_per_atom": 9.8, "centre_eV": -4.63, "lower_mark_eV": -6.2, "upper_mark_eV": -3.0}}, "states_at_the_fermi_level_per_eV_per_atom": 0.36, "mean_states_per_eV_per_atom_in_ranges_from_the_fermi_level": {"−1.5 to 0 eV": 0.3, "−0.3 to 0 eV": 0.34, "0 to 0.3 eV": 0.36, "0 to 1.5 eV": 0.45}, "shares_at_the_fermi_level_percent": {"Au 5d": 20, "Ca 3d": 17, "Ba 5d": 12, "the rest": 51}, "states_at_the_fermi_level_per_eV_per_atom_of_its_element": {"Ba 5d": 0.52, "Ca 3d": 0.36, "Au 5d": 0.095}}, "ground_state": {"method": "r²SCAN", "program": "our DFT code", "energy_above_hull_meV_per_atom": 39, "magnetic_order": "none"}, "notes_on_the_results": {"notes": ["Within 1.5 eV of the Fermi level the density of states, per eV and atom and averaged over about 0.1 eV, is highest (0.50) at +0.45 eV. Within 1.5 eV of the Fermi level it is lowest (0.19) at −1.20 eV.", "The rest of the states lies in shells that aren't named, such as most elements' outer s, or in no orbital, as between the atoms. At the Fermi level it is so large that the named shells are a poor description. Most metals' empty p shells aren't projected on, so their neighbours' counts and shares take in part of that weight."]}, "run_times": {"this_property": ["Our DFT code, r²SCAN single point with density of states, 2 runs (12 atoms, 7×7×7 k-mesh, 14×14×14 k-mesh for the density of states): 41 to 45 s each on 16 vCPUs (AMD EPYC).", "Of these, the runs added for the analysis of the shells (methods run: r²SCAN) used 12 vCPU-minutes.", "Of these, the runs added for the analysis of the Fermi level (methods run: r²SCAN) used 11 vCPU-minutes.", "A calculation may also rest on runs that weren't added for it."]}}